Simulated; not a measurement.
{"formula": "MgP2O6", "space_group": "C2/c", "property": "phonon spectrum", "method": {"name": "harmonic phonons by finite displacements in r²SCAN", "program": "The DFT code for the forces and phonopy 4.13 for the interpolation, with our own scripts for the force constants and sums", "known_error": "In our tests of r²SCAN on insulators without moments, the highest optical frequency at Γ, without any longitudinal shift, was typically 1.3% from the measured one (91 crystals) and the entropy at 298 K 1.2% (62), with nine in ten within about 6 and 4%, but one soft polar mode was 30% too low."}, "notes": ["The force constants are from frozen waves at 6 distinct wavevectors, on a superlattice that is at least 14 Å across.", "The LO–TO splitting is from Born charges and ε∞ found by perturbation theory with r²SCAN.", "The optical frequencies at Γ are without the shift of the longitudinal modes.", "The sums over the modes are given whether or not the crystal survives to each temperature, and leave out anharmonicity and thermal expansion.", "An instability between the calculated wavevectors could be missed, as could a weak one to a uniform strain.", "The Debye temperature is that of a Debye spectrum with the same mean frequency, and can lie far from the usual one, which rests on the sound waves.", "The dispersion's lines are in the reciprocal axes of the conventional cell, and run from Γ up to the wave that doubles the primitive cell. A point with * is interpolated, which is least sure for the lowest branches, and can make a real mode imaginary. At ζ = 0 the longitudinal modes have their shift for that direction. Only the lowest and the highest modes are listed, and … stands for the rest.", "Wavevectors q are in the reciprocal axes of the conventional cell.", "The remaining notes are on the crystal's structure and ground state.", "The gap in r²SCAN is typically 20 to 30% too narrow, by our tests."], "values": {"has_imaginary_modes": false, "highest_frequency_cm-1": 1386, "optical_frequencies_at_gamma_cm-1": [83, 95, 100, 101, 110, 114, 131, 146, 162, 163, 175, 175, 183, 196, 205, 206, 211, 213, 218, 221, 239, 240, 244, 248, 248, 258, 266, 293, 296, 299, 302, 305, 320, 323, 327, 328, 332, 332, 333, 341, 353, 355, 357, 357, 365, 386, 388, 393, 395, 412, 414, 415, 419, 439, 451, 456, 456, 471, 477, 504, 504, 512, 520, 539, 547, 554, 570, 575, 577, 587, 597, 598, 607, 664, 680, 710, 711, 738, 739, 789, 814, 915, 915, 1009, 1025, 1025, 1037, 1054, 1061, 1069, 1081, 1097, 1112, 1121, 1121, 1144, 1163, 1286, 1297, 1297, 1299, 1306, 1327, 1342, 1347], "highest_longitudinal_frequency_at_gamma_cm-1": 1379, "frequencies_at_zone_boundary_cm-1": {"q = (1, 0, 0)": [65, 85, 96, 106, 110, 111, 112, 121, 131, 138, 140, 154, 157, 164, 173, 188, 192, 196, 199, 204, 208, 208, 215, 220, 246, 249, 252, 267, 268, 271, 276, 283, 286, 294, 298, 310, 313, 323, 323, 339, 340, 350, 351, 353, 360, 367, 377, 379, 385, 391, 398, 406, 411, 412, 420, 432, 446, 452, 452, 456, 460, 462, 492, 499, 518, 524, 538, 557, 560, 562, 573, 581, 587, 594, 601, 611, 670, 690, 705, 717, 736, 761, 782, 808, 915, 915, 996, 1020, 1043, 1045, 1068, 1078, 1080, 1111, 1114, 1123, 1123, 1128, 1130, 1163, 1282, 1289, 1302, 1304, 1305, 1316, 1335, 1386], "q = (0, 0, 1/2)": [70, 70, 79, 79, 87, 87, 112, 112, 116, 116, 144, 144, 167, 167, 181, 181, 190, 190, 211, 211, 219, 219, 220, 220, 240, 240, 259, 259, 273, 273, 283, 283, 296, 296, 318, 318, 323, 323, 328, 328, 339, 339, 350, 350, 360, 360, 366, 366, 376, 376, 402, 402, 411, 411, 428, 428, 448, 448, 455, 455, 471, 471, 514, 514, 526, 526, 538, 538, 574, 574, 578, 578, 589, 589, 604, 604, 674, 674, 716, 716, 738, 738, 802, 802, 915, 915, 1028, 1028, 1038, 1038, 1063, 1063, 1077, 1077, 1107, 1107, 1122, 1122, 1155, 1155, 1290, 1290, 1303, 1303, 1327, 1327, 1358, 1358], "q = (1/2, 1/2, 1/2)": [72, 83, 87, 98, 98, 100, 104, 106, 122, 127, 143, 148, 162, 170, 172, 189, 192, 193, 200, 207, 208, 213, 221, 226, 236, 250, 254, 259, 262, 265, 285, 285, 305, 305, 308, 310, 312, 324, 331, 332, 340, 340, 349, 354, 355, 362, 373, 378, 389, 392, 395, 397, 401, 406, 419, 424, 441, 447, 454, 459, 462, 473, 508, 516, 518, 529, 530, 547, 562, 577, 578, 582, 592, 594, 603, 607, 669, 672, 710, 714, 736, 751, 797, 804, 915, 915, 1016, 1016, 1042, 1050, 1063, 1073, 1081, 1095, 1102, 1106, 1125, 1132, 1144, 1156, 1290, 1298, 1305, 1309, 1311, 1322, 1336, 1376], "q = (1/2, 1/2, 0)": [79, 83, 85, 96, 103, 104, 106, 110, 117, 127, 143, 153, 156, 171, 174, 180, 186, 191, 199, 200, 213, 221, 221, 223, 233, 249, 254, 265, 278, 279, 282, 287, 292, 293, 299, 302, 318, 324, 327, 328, 332, 346, 357, 357, 358, 363, 365, 381, 382, 389, 398, 405, 408, 414, 420, 429, 439, 451, 454, 459, 465, 471, 501, 512, 519, 527, 534, 537, 574, 575, 580, 582, 592, 596, 602, 604, 666, 676, 706, 714, 733, 753, 800, 807, 915, 915, 1006, 1009, 1042, 1057, 1068, 1073, 1084, 1088, 1103, 1114, 1124, 1138, 1152, 1156, 1293, 1294, 1295, 1297, 1320, 1327, 1330, 1375], "q = (1, 0, 1/2)": [80, 80, 85, 85, 106, 106, 127, 127, 140, 140, 156, 156, 168, 168, 172, 172, 188, 188, 198, 198, 210, 210, 225, 225, 233, 233, 253, 253, 271, 271, 282, 282, 296, 296, 308, 308, 330, 330, 334, 334, 344, 344, 348, 348, 362, 362, 368, 368, 382, 382, 401, 401, 409, 409, 422, 422, 446, 446, 459, 459, 460, 460, 509, 509, 530, 530, 536, 536, 563, 563, 574, 574, 593, 593, 604, 604, 674, 674, 714, 714, 745, 745, 799, 799, 915, 915, 1022, 1022, 1031, 1031, 1076, 1076, 1098, 1098, 1111, 1111, 1123, 1123, 1144, 1144, 1289, 1289, 1297, 1297, 1321, 1321, 1360, 1360]}, "dispersion_cm-1": {"(ζ, 0, 0)": {"ζ = 0": [0, 0, 0, 83, 95, 101, 101, 110, 114, 131, 146, 162, 163, 175, 175, 184, 196, "…", 1299, 1308, 1327, 1342, 1347], "ζ = 1/2*": [52, 65, 79, 86, 93, 103, 112, 117, 118, 124, 141, 161, 162, 170, 182, "…", 1307, 1310, 1315, 1331, 1374], "ζ = 1": [65, 85, 96, 106, 109, 111, 112, 121, 131, 138, 140, 154, 157, 164, 173, "…", 1304, 1305, 1316, 1335, 1386]}, "(0, ζ, 0)": {"ζ = 0": [0, 0, 0, 83, 95, 100, 101, 110, 114, 131, 146, 162, 165, 175, 175, 183, 196, "…", 1301, 1306, 1327, 1347, 1379], "ζ = 1/2*": [77, 83, 90, 99, 99, 101, 110, 114, 119, 138, 144, 153, 158, 172, 175, "…", 1300, 1306, 1329, 1336, 1380], "ζ = 1": [65, 85, 96, 106, 109, 111, 112, 121, 131, 138, 140, 154, 157, 164, 173, "…", 1304, 1305, 1316, 1335, 1386]}, "(0, 0, ζ)": {"ζ = 0": [0, 0, 0, 83, 95, 101, 101, 110, 114, 131, 146, 162, 163, 175, 175, 184, 196, "…", 1299, 1327, 1342, 1347, 1362], "ζ = 1/4*": [37, 46, 56, 86, 89, 100, 103, 107, 117, 123, 144, 157, 162, 172, 180, "…", 1302, 1326, 1335, 1353, 1361], "ζ = 1/2": [70, 70, 79, 79, 87, 87, 112, 112, 116, 116, 144, 144, 167, 167, 181, 181, 190, 190, 211, 211, 219, 219, 220, 220, 240, 240, 259, 259, 273, 273, "…", 1155, 1155, 1290, 1290, 1303, 1303, 1327, 1327, 1358, 1358]}}, "density_of_states": {"bin_width_cm-1": 100, "percent_of_modes": [5, 13, 14, 16, 10, 11, 4, 4, 1, 2, 7, 6, 3, 5]}, "mean_frequency_cm-1": 540, "mean_frequency_by_element_cm-1": {"Mg": 319, "P": 648, "O": 541}, "debye_temperature_of_the_mean_frequency_K": 1036, "widest_gap_cm-1": 112, "branch_groups": [{"branches": 62, "range_cm-1": [0, 477], "kinetic_energy_percent": {"O": 66, "Mg": 18, "P": 16}}, {"branches": 14, "range_cm-1": [492, 611], "kinetic_energy_percent": {"O": 73, "P": 22}}, {"branches": 2, "range_cm-1": [663, 690], "kinetic_energy_percent": {"O": 51, "P": 47}}, {"branches": 2, "range_cm-1": [705, 722], "kinetic_energy_percent": {"P": 62, "O": 37}}, {"branches": 2, "range_cm-1": [733, 761], "kinetic_energy_percent": {"O": 51, "P": 49}}, {"branches": 2, "range_cm-1": [782, 814], "kinetic_energy_percent": {"P": 71, "O": 29}}, {"branches": 2, "range_cm-1": [914, 916], "kinetic_energy_percent": {"O": 87, "P": 13}}, {"branches": 14, "range_cm-1": [996, 1170], "kinetic_energy_percent": {"O": 77, "P": 23}}, {"branches": 8, "range_cm-1": [1282, 1386], "kinetic_energy_percent": {"O": 60, "P": 40}}], "zero_point_energy_meV_per_atom": 100.5, "vibrational_free_energy_meV_per_atom": {"50 K": 100, "100 K": 99, "200 K": 93, "298 K": 81, "600 K": 15, "1000 K": -123}, "vibrational_entropy_J_per_K_mol_atoms": {"50 K": 0.7, "100 K": 3.1, "200 K": 8.9, "298 K": 14.3, "600 K": 27.2, "1000 K": 38.6}, "isochoric_heat_capacity_J_per_K_mol_atoms": {"50 K": 1.8, "100 K": 5.5, "200 K": 11.6, "298 K": 15.4, "600 K": 21.0, "1000 K": 23.3}, "isochoric_specific_heat_at_298_K_J_per_g_K": 0.762, "mean_on_site_force_constant_N_per_m": {"Mg": 163, "P": 1059, "O": 407}, "rms_displacement_along_one_axis_at_298_K_Å": {"Mg": 0.078, "P": 0.071, "O": 0.097}, "rms_displacement_along_one_axis_at_0_K_Å": {"Mg": 0.051, "P": 0.04, "O": 0.059}, "rms_displacement_by_axis_at_298_K_Å": {"Mg": {"a": 0.08, "b": 0.077, "c": 0.078}, "P": {"a": 0.072, "b": 0.069, "c": 0.075}, "O": {"a": 0.095, "b": 0.099, "c": 0.096}}}, "structure": {"cell": {"a": 11.749, "b": 8.261, "c": 9.982, "beta": 119.04}, "sites": [["Mg", "4c", 0.25, 0.25, 0], ["Mg", "4e", 0, 0.5526, 0.25], ["P", "8f", 0.0088, 0.2383, 0.4768], ["P", "8f", 0.1972, 0.0096, 0.6967], ["O", "8f", 0.0289, 0.3809, 0.4033], ["O", "8f", 0.0493, 0.2588, 0.9185], ["O", "8f", 0.0759, 0.1072, 0.1517], ["O", "8f", 0.1444, 0.146, 0.5665], ["O", "8f", 0.2016, 0.4191, 0.8246], ["O", "8f", 0.2333, 0.0795, 0.8474]], "relaxed_in": "r²SCAN", "starting_structure": "a calculated one from the Materials Project"}, "ground_state": {"method": "r²SCAN", "program": "dft", "energy_above_hull_meV_per_atom": 0, "magnetic_order": "none"}, "notes_on_the_results": {"notes": ["The zone's boundary is listed only where a wave doubles the cell. The softest mode there has 88% of its kinetic energy on O. O moves furthest."]}, "run_times": {"this_property": ["r²SCAN single point (36 atoms, 32 k-points): 33 s on 4 vCPUs (AMD EPYC).", "r²SCAN single point, 252 runs: from 9 s (36 atoms, 32 k-points) to 40 s (72 atoms, 16 k-points) on 16 vCPUs (AMD EPYC), summing to 98 min.", "r²SCAN DFPT permittivity and Born charges with their ground state (36 atoms, 30 k-points, further k-points of its own for the field's response): 28 s on 16 vCPUs (AMD EPYC).", "phonopy, phonon spectrum and thermal properties from given force constants (36 atoms): 23 s on 4 vCPUs (AMD EPYC).", "phonopy, phonon density of states from given force constants (36 atoms): 10 s on 4 vCPUs (AMD EPYC).", "phonopy, phonon dispersion from given force constants (36 atoms): 2 s on 4 vCPUs (AMD EPYC).", "Together these used 26 vCPU-hours."]}}